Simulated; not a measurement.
{"formula": "LaIrPdGa2", "space_group": "P4/nmm", "property": "optical response and colour of a metal", "method": {"name": "r²SCAN", "program": "dft", "known_error": "In our tests on 21 metals, its reflectance near 633 nm missed the measured one by 4 percentage points in the median, but by 19 to 28 in copper, TiN and AuAl₂, and in an earlier test by 38 in VN."}, "notes": ["The spectrum is that of independent particles, without local fields or spin–orbit coupling. The free electrons' damping isn't calculated, but taken as 0.1 eV. The transitions between bands are smeared by 0.1 eV, and their lifetimes, which would smooth peaks and dips, are left out.", "A reflectance is a flat surface's at normal incidence, and the colour is that of its mirror reflection in daylight. They and ε are means over polarisations. The film is free-standing and has that mean ε, and the sunlight is AM1.5G. The sphere is far smaller than the wavelength, and a value for a range is a mean over photon energy. The dip is the lowest clear local minimum from 390 to 750 nm, and its place is only rough.", "r²SCAN misplaces the f levels of La, so the transitions from or to them are unreliable.", "The lowest plasmon is taken as the first energy at which ε₁ rises through zero with an ε₂ under 2, or under 5 if that zero is sharp. The strongest peak of energy loss can lie far higher. Over 8 eV ε₁ often grazes zero, so the plasmon can be many eV wide, and another zero could have counted. Its energy hasn't been tested against measurement."], "values": {"unscreened_plasma_energy_of_free_electrons_eV": 4.24, "least_unscreened_plasma_energy_over_polarisations_eV": 2.43, "polarisation_of_plasmon_and_onset": "across c", "lowest_plasmon_eV": 13.23, "interband_onset_eV": null, "reflectance_percent": {"450 nm": 51, "550 nm": 51, "633 nm": 54, "650 nm": 55}, "permittivity_at_633_nm": {"ε1": -3.4, "ε2": 15}, "dip_in_reflectance": {"wavelength_nm": 500, "reflectance_percent": 47}, "interband_ε2": {"0.5 eV": 67, "0.75 eV": 43, "1 eV": 40, "1.25 eV": 21, "1.5 eV": 20, "2 eV": 14, "3 eV": 12, "5 eV": 6.7}, "plasmonic_quality_−ε1/ε2_at_633_nm": 0.23, "colour_CIELAB": {"L*": 76, "a*": 3, "b*": 1, "C*": 3}, "sunlight_absorbed_by_an_opaque_piece_percent": 39, "daylight_through_a_10_nm_film_percent": 31, "width_of_hyperbolic_range_eV": 0.0, "absorption_of_a_small_sphere_in_water_um2_per_um3": {"400 to 700 nm": 19, "700 to 1350 nm": 6.2}, "mean_interband_ε2_from_800_to_2500_nm": 35}, "structure": {"origin_choice": 2, "cell": {"a": 4.375, "c": 10.075}, "sites": [["La", "2c", 0.25, 0.25, 0.2542], ["Ir", "2c", 0.25, 0.25, 0.6298], ["Pd", "2a", 0.75, 0.25, 0], ["Ga", "2b", 0.75, 0.25, 0.5], ["Ga", "2c", 0.25, 0.25, 0.8743]], "relaxed_in": "r²SCAN", "starting_structure": "a guess, made by putting other elements into another crystal's structure, and relaxing or resizing it with learned potentials"}, "ground_state": {"method": "r²SCAN", "program": "dft", "energy_above_hull_meV_per_atom": 6, "magnetic_order": "none"}, "notes_on_the_results": {"notes": ["The free electrons' plasma energy is 4.24 eV (4.9 across c and 2.4 along c). The plasmon is given for light polarised across c, where the crystal conducts best. That polarisation's ε₁ first rises through zero at 2.41 eV, but with an ε₂ of 12 that is too damped to count as a plasmon. The lowest zero that is sharp, or has little loss, is the plasmon at 13.23 eV.", "For light polarised across c, the ε₂ of the transitions between bands is already over 1 at 0.3 eV, the lowest energy that is looked at, so no onset is given. A clear window, in which it stays under 1 just above the plasmon, is looked for only where the plasmon lies under 5 eV.", "At 633 nm, depending on the polarisation, it reflects 53% across c and 56% along c, a contrast of 3 points.", "The absorption of a small sphere of it in water has no strong, clear peak between 0.5 and 5 eV, but rises to 68 μm² per μm³ by 5 eV. The sphere's plasmon needs ε₁ near −3.5 and a small ε₂.", "From 5.45 eV to 6.10 eV, ε₁ is negative for one polarisation and positive for another, and that is the widest of several such stretches. But to count as hyperbolic it has to be larger in size than ε₂ in both, and no such range is 0.05 eV wide. Within that stretch it comes nearest at 5.88 eV, where ε is 0.86 + 5.4i across c and −0.79 + 4.4i along c."]}, "run_times": {"this_property": ["r²SCAN single point with independent-particle optics (10 atoms, 294 k-points, 100 empty bands, k·p interpolation between the k-points): 42 min on 4 vCPUs (AMD EPYC)."]}}